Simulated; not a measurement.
{"formula": "AgSnF5", "space_group": "C2/c", "property": "infrared spectrum", "method": {"name": "r²SCAN, from the harmonic vibrations at Γ and the Born charges", "program": "dft", "known_error": "In our tests of r²SCAN on 200 measured infrared and Raman lines of 41 crystals, half of the frequencies were within 1.6% and nine in ten within 7%, soft ones worst, but no intensity was compared with a measurement."}, "notes": ["By symmetry, the optical modes are 8Ag + 10Bg, seen in Raman spectra alone; and 10Au + 11Bu, seen in infrared spectra alone.", "Only a few kinds of bond are examined in naming a mode's motion, so it may also stretch others.", "The lines are at their harmonic, transverse frequencies, and a negative one is imaginary. Stability away from Γ wasn't calculated. Intensities are areas, averaged over directions and for a mole of the formula as it's written. A relative one has the largest as 100, and is null where symmetry forbids the line. Brackets give the direction of the field that is absorbed. Only the main shares of the kinetic energy are given.", "The values leave out spin–orbit coupling.", "The remaining notes are on the crystal's structure and ground state.", "r²SCAN puts Cu's and Ag's filled d levels too high, so such a compound's gap is typically 1 to 2 eV too narrow, and can close."], "caution": "Some of these results are doubtful; see the notes after them.", "structure": {"cell": {"a": 9.198, "b": 6.723, "c": 8.168, "beta": 113.83}, "sites": [["Ag", "4e", 0, 0.4852, 0.25], ["Sn", "4a", 0, 0, 0], ["F", "4e", 0, 0.0305, 0.25], ["F", "8f", 0.0453, 0.2842, 1.003], ["F", "8f", 0.2248, 0.0605, 0.6089]], "relaxed_in": "r²SCAN", "starting_structure": "a calculated one from the Alexandria database"}, "values": {"infrared_active_lines": 21, "strongest_line_cm-1": 606, "its_intensity_km_per_mol": 298, "total_intensity_km_per_mol": 1409, "highest_polar_longitudinal_frequency_cm-1": 652, "lines": [{"frequency_cm-1": -23, "symmetry": "Bg", "relative_intensity": null, "raman_active": true, "kinetic_energy": "F 98%"}, {"frequency_cm-1": 36, "symmetry": "Ag", "relative_intensity": null, "raman_active": true, "kinetic_energy": "Ag 61%, F 39%"}, {"frequency_cm-1": 37, "symmetry": "Bg", "relative_intensity": null, "raman_active": true, "kinetic_energy": "F 82%, Ag 18%"}, {"frequency_cm-1": 60, "symmetry": "Bu (⊥ b)", "relative_intensity": 3, "raman_active": false, "kinetic_energy": "Ag 50%, F 29%, Sn 20%"}, {"frequency_cm-1": 68, "symmetry": "Ag", "relative_intensity": null, "raman_active": true, "kinetic_energy": "F 81%, Ag 19%"}, {"frequency_cm-1": 73, "symmetry": "Bu (⊥ b)", "relative_intensity": 0, "raman_active": false, "kinetic_energy": "F 50%, Sn 44%"}, {"frequency_cm-1": 76, "symmetry": "Au (∥ b)", "relative_intensity": 13, "raman_active": false, "kinetic_energy": "Ag 62%, F 25%"}, {"frequency_cm-1": 89, "symmetry": "Bg", "relative_intensity": null, "raman_active": true, "kinetic_energy": "Ag 99%"}, {"frequency_cm-1": 91, "symmetry": "Au (∥ b)", "relative_intensity": 0, "raman_active": false, "kinetic_energy": "F 52%, Sn 46%"}, {"frequency_cm-1": 99, "symmetry": "Ag", "relative_intensity": null, "raman_active": true, "kinetic_energy": "F 81%, Ag 19%"}, {"frequency_cm-1": 124, "symmetry": "Bg", "relative_intensity": null, "raman_active": true, "kinetic_energy": "Ag 76%, F 24%"}, {"frequency_cm-1": 124, "symmetry": "Au (∥ b)", "relative_intensity": 0, "raman_active": false, "kinetic_energy": "F 95%"}, {"frequency_cm-1": 125, "symmetry": "Bu (⊥ b)", "relative_intensity": 11, "raman_active": false, "kinetic_energy": "Ag 55%, F 27%, Sn 18%"}, {"frequency_cm-1": 135, "symmetry": "Bu (⊥ b)", "relative_intensity": 9, "raman_active": false, "kinetic_energy": "F 72%, Sn 19%"}, {"frequency_cm-1": 143, "symmetry": "Ag", "relative_intensity": null, "raman_active": true, "kinetic_energy": "F 99%"}, {"frequency_cm-1": 147, "symmetry": "Au (∥ b)", "relative_intensity": 0, "raman_active": false, "kinetic_energy": "F 95%"}, {"frequency_cm-1": 158, "symmetry": "Bu (⊥ b)", "relative_intensity": 7, "raman_active": false, "kinetic_energy": "F 96%"}, {"frequency_cm-1": 171, "symmetry": "Bg", "relative_intensity": null, "raman_active": true, "kinetic_energy": "F 97%"}, {"frequency_cm-1": 188, "symmetry": "Bu (⊥ b)", "relative_intensity": 68, "raman_active": false, "kinetic_energy": "F 81%"}, {"frequency_cm-1": 198, "symmetry": "Au (∥ b)", "relative_intensity": 0, "raman_active": false, "kinetic_energy": "F 75%, Sn 24%"}, {"frequency_cm-1": 213, "symmetry": "Bu (⊥ b)", "relative_intensity": 15, "raman_active": false, "kinetic_energy": "F 72%, Sn 25%"}, {"frequency_cm-1": 213, "symmetry": "Au (∥ b)", "relative_intensity": 1, "raman_active": false, "kinetic_energy": "F 67%, Sn 31%"}, {"frequency_cm-1": 224, "symmetry": "Bg", "relative_intensity": null, "raman_active": true, "kinetic_energy": "F 100%"}, {"frequency_cm-1": 228, "symmetry": "Au (∥ b)", "relative_intensity": 27, "raman_active": false, "kinetic_energy": "F 71%, Sn 29%"}, {"frequency_cm-1": 231, "symmetry": "Bu (⊥ b)", "relative_intensity": 13, "raman_active": false, "kinetic_energy": "F 61%, Sn 34%"}, {"frequency_cm-1": 235, "symmetry": "Ag", "relative_intensity": null, "raman_active": true, "kinetic_energy": "F 100%"}, {"frequency_cm-1": 237, "symmetry": "Ag", "relative_intensity": null, "raman_active": true, "kinetic_energy": "F 100%"}, {"frequency_cm-1": 247, "symmetry": "Bg", "relative_intensity": null, "raman_active": true, "kinetic_energy": "F 99%"}, {"frequency_cm-1": 303, "symmetry": "Au (∥ b)", "relative_intensity": 2, "raman_active": false, "kinetic_energy": "Sn 68%, F 32%"}, {"frequency_cm-1": 475, "symmetry": "Ag", "relative_intensity": null, "raman_active": true, "kinetic_energy": "F 100%", "motion": "stretches Sn–F"}, {"frequency_cm-1": 488, "symmetry": "Bg", "relative_intensity": null, "raman_active": true, "kinetic_energy": "F 100%", "motion": "stretches Sn–F"}, {"frequency_cm-1": 503, "symmetry": "Bg", "relative_intensity": null, "raman_active": true, "kinetic_energy": "F 100%", "motion": "stretches Sn–F"}, {"frequency_cm-1": 525, "symmetry": "Bu (⊥ b)", "relative_intensity": 96, "raman_active": false, "kinetic_energy": "F 93%", "motion": "stretches Sn–F"}, {"frequency_cm-1": 559, "symmetry": "Bu (⊥ b)", "relative_intensity": 8, "raman_active": false, "kinetic_energy": "F 79%, Sn 21%", "motion": "stretches Sn–F"}, {"frequency_cm-1": 563, "symmetry": "Au (∥ b)", "relative_intensity": 93, "raman_active": false, "kinetic_energy": "F 78%, Sn 22%", "motion": "stretches Sn–F"}, {"frequency_cm-1": 580, "symmetry": "Ag", "relative_intensity": null, "raman_active": true, "kinetic_energy": "F 100%", "motion": "stretches Sn–F"}, {"frequency_cm-1": 606, "symmetry": "Bu (⊥ b)", "relative_intensity": 100, "raman_active": false, "kinetic_energy": "F 80%, Sn 20%", "motion": "stretches Sn–F"}, {"frequency_cm-1": 606, "symmetry": "Au (∥ b)", "relative_intensity": 5, "raman_active": false, "kinetic_energy": "F 80%, Sn 20%", "motion": "stretches Sn–F"}, {"frequency_cm-1": 607, "symmetry": "Bg", "relative_intensity": null, "raman_active": true, "kinetic_energy": "F 100%", "motion": "stretches Sn–F"}]}, "ground_state": {"method": "r²SCAN", "program": "dft", "energy_above_hull_meV_per_atom": 2, "magnetic_order": "none"}, "notes_on_the_results": {"notes": ["The second strongest line, at 525 cm⁻¹, is 96% as strong as the strongest, so a small error could make them change places.", "The Born charges, as means over directions and each element's atoms, are 1.34 for Ag, 3.83 for Sn and −1.03 for F. A line's dipole needn't follow from the mean Born charges, since their principal values run from −2.28 to −0.61 for F.", "The lowest vibration at Γ, at 23i cm⁻¹, is too near zero to tell whether the crystal would distort."]}, "run_times": {"this_property": ["r²SCAN DFPT Γ-point phonons, permittivity and Born charges with their ground state (14 atoms, 75 k-points, further k-points of its own for the field's response): 2.8 min on 4 vCPUs (Intel Xeon 6975P-C)."]}}